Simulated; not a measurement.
{"formula": "BiInO3", "space_group": "R3c", "property": "Raman spectrum", "method": {"name": "harmonic modes at Γ, from force constants, Born charges and Raman tensors by perturbation theory in r²SCAN, with Placzek's formula for a powder's areas at 532 nm and 300 K, off resonance", "program": "The DFT code, with our own scripts for the modes, their symmetries and their areas", "known_error": "In our tests on 40 insulators, half of 110 measured Raman lines were met within 1.4%, and nine in ten within 7%; the line of largest area was the one that is measured strongest in 8 of 10 crystals (whose spectra we took from memory), and no efficiency was set against a measured one."}, "notes": ["Strongest means of largest area. Widths aren't calculated, and a narrow line may stand taller.", "Only a few kinds of bond are examined in naming a mode's motion, so it may also stretch others.", "Polar modes are given at their transverse frequencies, with only the Raman area that is scattered within about 15 cm⁻¹ of those. Their longitudinal and oblique waves scatter at other frequencies, and are left out of the lines, the total and the shares.", "The vibrations are calculated without spin–orbit coupling, which can shift them with such heavy atoms.", "Stability away from Γ wasn't calculated.", "The remaining notes are on the crystal's structure and ground state.", "With spin–orbit coupling a gap in r²SCAN is usually too narrow, so it needn't be nearer the real one than the gap without."], "caution": "Some of these results are doubtful; see the notes after them.", "structure": {"cell": {"a": 5.862, "c": 14.612}, "sites": [["Bi", "6a", 0, 0, 0], ["In", "6a", 0, 0, 0.2165], ["O", "18b", 0.0931, 0.3679, 0.2753]], "relaxed_in": "r²SCAN", "starting_structure": "a calculated one from the Alexandria database"}, "values": {"lines_allowed_by_symmetry": 13, "strongest_line_cm-1": 141, "strongest_line_percent_of_area": 24, "strongest_line_efficiency_1e-9_per_cm_per_sr": 750, "total_efficiency_1e-9_per_cm_per_sr": 3100, "lines": [{"frequency_cm-1": 79, "symmetry": "E", "area_percent_of_strongest": 94, "kinetic_energy_and_motion": "Bi 83%"}, {"frequency_cm-1": 131, "symmetry": "E", "area_percent_of_strongest": 92, "kinetic_energy_and_motion": "Bi 47%, In 41%"}, {"frequency_cm-1": 141, "symmetry": "A1", "area_percent_of_strongest": 100, "kinetic_energy_and_motion": "In 48%, Bi 38%"}, {"frequency_cm-1": 197, "symmetry": "E", "area_percent_of_strongest": 2, "kinetic_energy_and_motion": "In 76%"}, {"frequency_cm-1": 221, "symmetry": "A1", "area_percent_of_strongest": 49, "kinetic_energy_and_motion": "O 85%; stretches Bi–O"}, {"frequency_cm-1": 239, "symmetry": "E", "area_percent_of_strongest": 39, "kinetic_energy_and_motion": "O 70%, In 30%; stretches Bi–O"}, {"frequency_cm-1": 267, "symmetry": "E", "area_percent_of_strongest": 6, "kinetic_energy_and_motion": "O 97%"}, {"frequency_cm-1": 303, "symmetry": "A1", "area_percent_of_strongest": 18, "kinetic_energy_and_motion": "O 90%"}, {"frequency_cm-1": 313, "symmetry": "E", "area_percent_of_strongest": 8, "kinetic_energy_and_motion": "O 98%"}, {"frequency_cm-1": 368, "symmetry": "E", "area_percent_of_strongest": 6, "kinetic_energy_and_motion": "O 99%; stretches Bi–O"}, {"frequency_cm-1": 426, "symmetry": "E", "area_percent_of_strongest": 1, "kinetic_energy_and_motion": "O 95%; stretches In–O"}, {"frequency_cm-1": 523, "symmetry": "E", "area_percent_of_strongest": "<1", "kinetic_energy_and_motion": "O 95%; stretches In–O"}, {"frequency_cm-1": 533, "symmetry": "A1", "area_percent_of_strongest": 1, "kinetic_energy_and_motion": "O 98%; stretches In–O"}], "optical_modes_by_where_symmetry_allows_them": {"Raman and infrared": "4A1 + 9E", "neither Raman nor infrared": "5A2"}, "mean_electronic_permittivity": 5.33}, "ground_state": {"method": "r²SCAN", "program": "dft", "energy_above_hull_meV_per_atom": 31, "magnetic_order": "none"}, "notes_on_the_results": {"notes": ["The line at 79 cm⁻¹ is 94% as strong as the strongest, so a small error could make them change places.", "In the vibration at 141 cm⁻¹, with the largest move of an atom taken as 0.1 Å, the first-order changes of length include +0.01 to +0.04 Å for In–O (2.12 to 2.25 Å long, and changing most at 2.25) and −0.10 to +0.09 Å for Bi–O (2.26 to 2.55 Å long, and changing most at 2.55).", "The remaining notes are on the crystal's structure and ground state.", "Without spin–orbit coupling, a wide gap in r²SCAN of an oxide of Bi is typically within about 10% of the measured edge of absorption."]}, "run_times": {"this_property": ["r²SCAN DFPT Γ-point phonons, permittivity and Born charges with their ground state (10 atoms, 4×4×4 k-mesh, further k-points of its own for the field's response): 20 s on 16 vCPUs (AMD EPYC).", "r²SCAN DFPT Raman tensors and χ⁽²⁾ with their ground state (10 atoms, 3×3×3 k-mesh, 5×5×5 k-mesh for the density and further k-points of its own for the field's response): 30 s on 16 vCPUs (AMD EPYC).", "Together these used 13 vCPU-minutes."]}}